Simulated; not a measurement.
{"series": "On NiF₂(110), one Ni atom takes 2 of an anionic ligand in exchange for the surface's halide", "what_changes": "the ligand", "about": "These values are gathered from the members' own records, and the series may have further members that aren't given here. A pair of members is compared in the methods that have both. The methods disagree on it if two put it in opposite orders, each by more than any stated margin, and it's otherwise too close to tell if one is within that margin. Signs are counted likewise. A percentage is null where the mean size is within the margin. Agreement between methods doesn't show that they're right.", "quantities": [{"quantity": "the energy to take up the last ligand from its acid, in eV", "methods_and_checks": ["A model of a step in thermal atomic layer etching. Materials and reagents are varied systematically, so this pair needn't be a known or workable etch. Each value is the energy of its equation's right side less the left, so a large positive one is a very unfavourable step. What isn't in square brackets is a gas. Each gas is the one written molecule, though some would condense or form dimers, as those of Al and Ga do strongly. Plane-wave PAW DFT, with no zero-point terms. Learned potentials proposed the structures, r²SCAN+rVV10 converged them, and any other method is a single point on those. RPBE has no dispersion term, so can put a state that dispersion binds, as it does a large adsorbed molecule, far too high. This sort missed our check against the temperatures at which chlorosilanes and TiCl₄ begin to etch fluoride powders, which tests only an order. Over 17 cases, the energy of an atom's whole removal from one flat face in r²SCAN+rVV10 put 28 of 38 like pairs (74%) in the measured order, where the mark was 75% and chance gives 50%. Those cases rest on seven slabs, and no other ligand or sort of surface was tested. With two or more ligands on the atom, one search alone can miss a far lower form. "], "members": [{"member": "Br", "note": "No reliable value was found."}, {"member": "CH₃", "note": "[Ni with 1 CH₃] + CH₄ → [Ni with 2 CH₃] + HF. The Ni ion's spin changes, on which methods differ much. HSE06-D3(BJ) is less sure here. Its own record lists a doubt.", "r²SCAN+rVV10": 2.26, "HSE06-D3(BJ)": 2.95, "rev-vdW-DF2": 1.01, "RPBE": 1.52, "ωB97M-V": 3.22}, {"member": "Cl", "note": "No reliable value was found."}, {"member": "C₂H₅", "note": "[Ni with 1 C₂H₅] + C₂H₆ → [Ni with 2 C₂H₅] + HF. rev-vdW-DF2 is less sure here. Its own record lists a doubt.", "r²SCAN+rVV10": 2.47, "HSE06-D3(BJ)": 2.84, "rev-vdW-DF2": 1.66, "RPBE": 2.37}, {"member": "H", "note": "[Ni with 1 H] + H₂ → [Ni with 2 H] + HF. With 1 H, 1 H lies under the surface, and no way there was calculated. So that state's energy isn't that of binding on top. With 2 H, 1 H lies under the surface, and no way there was calculated. So that state's energy isn't that of binding on top. HSE06-D3(BJ) and rev-vdW-DF2 are less sure here.", "r²SCAN+rVV10": 1.36, "HSE06-D3(BJ)": 1.1, "rev-vdW-DF2": 0.81, "RPBE": 0.5, "ωB97M-V": 1.34}, {"member": "HCOO", "note": "[Ni with 1 HCOO] + HCOOH → [Ni with 2 HCOO] + HF. With 2 HCOO, a form with a ligand on a neighbouring atom may lie lower.", "r²SCAN+rVV10": -0.39, "HSE06-D3(BJ)": -0.25, "rev-vdW-DF2": -0.36, "RPBE": 0.25, "ωB97M-V": -0.35}, {"member": "I", "note": "[Ni with 1 I] + HI → [Ni with 2 I] + HF.", "r²SCAN+rVV10": -0.01, "HSE06-D3(BJ)": -0.1, "rev-vdW-DF2": -0.32, "RPBE": 0.19, "ωB97M-V": 0.09}, {"member": "Me₂amd", "note": "[Ni with 1 Me₂amd] + H(Me₂amd) → [Ni with 2 Me₂amd] + HF. With 2 Me₂amd, a form with a ligand on a neighbouring atom may lie lower. Me₂amd is N,N'-dimethylacetamidinate. HSE06-D3(BJ) and rev-vdW-DF2 are less sure here. Its own record lists a doubt.", "r²SCAN+rVV10": 1.11, "HSE06-D3(BJ)": 1.27, "rev-vdW-DF2": 0.93, "RPBE": 2.19, "ωB97M-V": 1.12}, {"member": "NMe₂", "note": "[Ni with 1 NMe₂] + HNMe₂ → [Ni with 2 NMe₂] + HF. With 2 NMe₂, the Ni atom has moved 3.2 Å from its site, and is already partly removed. NMe₂ is dimethylamide. HSE06-D3(BJ), RPBE and rev-vdW-DF2 are less sure here. Its own record lists a doubt.", "r²SCAN+rVV10": 1.46, "HSE06-D3(BJ)": 1.42, "rev-vdW-DF2": 0.94, "RPBE": 1.31}, {"member": "OCH₃", "note": "[Ni with 1 OCH₃] + CH₃OH → [Ni with 2 OCH₃] + HF. HSE06-D3(BJ) is less sure here.", "r²SCAN+rVV10": 0.02, "HSE06-D3(BJ)": 0.11, "rev-vdW-DF2": -0.11, "RPBE": 0.36, "ωB97M-V": 0.05}, {"member": "acac", "note": "[Ni with 1 acac] + Hacac → [Ni with 2 acac] + HF. With 2 acac, a form with a ligand on a neighbouring atom may lie lower. acac is acetylacetonate. rev-vdW-DF2 is less sure here.", "r²SCAN+rVV10": -0.28, "HSE06-D3(BJ)": 0.02, "rev-vdW-DF2": -0.19, "RPBE": 1.45}, {"member": "hfac", "note": "[Ni with 1 hfac] + Hhfac → [Ni with 2 hfac] + HF. With 2 hfac, a form with a ligand on a neighbouring atom may lie lower. hfac is hexafluoroacetylacetonate. Its own record lists a doubt.", "r²SCAN+rVV10": -0.16, "HSE06-D3(BJ)": 0.22, "rev-vdW-DF2": -0.05, "RPBE": 1.4, "ωB97M-V": -0.1}], "agreement": {"margin": 0.03, "all methods but RPBE": {"on_each_member's_sign": {"agree": 6, "disagree": 3, "too_close_to_tell": 1}, "on_each_pair's_order": {"agree": 38, "disagree": 6, "too_close_to_tell": 1}}, "all methods": {"on_each_member's_sign": {"agree": 5, "disagree": 5}, "on_each_pair's_order": {"agree": 30, "disagree": 15}}, "HSE06-D3(BJ) against r²SCAN+rVV10": {"on_each_member's_sign": {"agree": 6, "disagree": 1, "too_close_to_tell": 3}, "on_each_pair's_order": {"agree": 39, "disagree": 5, "too_close_to_tell": 1}, "mean_difference": 0.174, "mean_absolute_difference_as_percent_of_the_mean_size": 26.5, "mean_absolute_difference_in_changes_between_members_as_percent_of_their_mean_size": 25.6}, "rev-vdW-DF2 against r²SCAN+rVV10": {"on_each_member's_sign": {"agree": 8, "disagree": 0, "too_close_to_tell": 2}, "on_each_pair's_order": {"agree": 39, "disagree": 4, "too_close_to_tell": 2}, "mean_difference": -0.352, "mean_absolute_difference_as_percent_of_the_mean_size": 41.8, "mean_absolute_difference_in_changes_between_members_as_percent_of_their_mean_size": 40.0}, "ωB97M-V against r²SCAN+rVV10": {"on_each_member's_sign": {"agree": 5, "disagree": 0, "too_close_to_tell": 2}, "on_each_pair's_order": {"agree": 20, "disagree": 0, "too_close_to_tell": 1}, "mean_difference": 0.169, "mean_absolute_difference_as_percent_of_the_mean_size": 23.0, "mean_absolute_difference_in_changes_between_members_as_percent_of_their_mean_size": 26.0}, "RPBE against r²SCAN+rVV10": {"on_each_member's_sign": {"agree": 5, "disagree": 3, "too_close_to_tell": 2}, "on_each_pair's_order": {"agree": 31, "disagree": 13, "too_close_to_tell": 1}, "mean_difference": 0.37, "mean_absolute_difference_as_percent_of_the_mean_size": 77.7, "mean_absolute_difference_in_changes_between_members_as_percent_of_their_mean_size": 84.3}}}, {"quantity": "the energy for the atom to leave with its ligands, in eV", "methods_and_checks": ["A model of a step in thermal atomic layer etching. Materials and reagents are varied systematically, so this pair needn't be a known or workable etch. Each value is the energy of its equation's right side less the left, so a large positive one is a very unfavourable step. What isn't in square brackets is a gas. Each gas is the one written molecule, though some would condense or form dimers, as those of Al and Ga do strongly. Plane-wave PAW DFT, with no zero-point terms. Learned potentials proposed the structures, r²SCAN+rVV10 converged them, and any other method is a single point on those. RPBE has no dispersion term, so can put a state that dispersion binds, as it does a large adsorbed molecule, far too high. This sort missed our check against the temperatures at which chlorosilanes and TiCl₄ begin to etch fluoride powders, which tests only an order. Over 17 cases, the energy of an atom's whole removal from one flat face in r²SCAN+rVV10 put 28 of 38 like pairs (74%) in the measured order, where the mark was 75% and chance gives 50%. Those cases rest on seven slabs, and no other ligand or sort of surface was tested. With two or more ligands on the atom, one search alone can miss a far lower form. "], "members": [{"member": "Br", "note": "[Ni with 2 Br] → [vacancy] + NiBr₂. In r²SCAN+rVV10 the vacancy can heal by 0.9 eV. HSE06-D3(BJ) and rev-vdW-DF2 are less sure here.", "r²SCAN+rVV10": 4.57, "HSE06-D3(BJ)": 4.15, "rev-vdW-DF2": 3.35, "RPBE": 1.37, "ωB97M-V": 4.58}, {"member": "CH₃", "note": "[Ni with 2 CH₃] → [vacancy] + Ni(CH₃)₂. In r²SCAN+rVV10 another spin of Ni(CH₃)₂ lies within 0.3 eV, which the other methods didn't calculate and may prefer. In r²SCAN+rVV10 the vacancy can heal by 0.9 eV. HSE06-D3(BJ) is less sure here. Its own record lists a doubt.", "r²SCAN+rVV10": 3.42, "HSE06-D3(BJ)": 2.43, "rev-vdW-DF2": 2.92, "RPBE": 1.11, "ωB97M-V": 2.66}, {"member": "Cl", "note": "No reliable value was found."}, {"member": "C₂H₅", "note": "[Ni with 2 C₂H₅] → [vacancy] + Ni(C₂H₅)₂. In r²SCAN+rVV10 the vacancy can heal by 0.9 eV. HSE06-D3(BJ) and rev-vdW-DF2 are less sure here. Its own record lists a doubt.", "r²SCAN+rVV10": 2.6, "HSE06-D3(BJ)": 1.9, "rev-vdW-DF2": 2.18, "RPBE": 0.01}, {"member": "H", "note": "[Ni with 2 H] → [vacancy] + NiH₂. With 2 H, 1 H lies under the surface, and no way there was calculated. So that state's energy isn't that of binding on top. In r²SCAN+rVV10 another spin of NiH₂ lies within 0.3 eV, which the other methods didn't calculate and may prefer. In r²SCAN+rVV10 the vacancy can heal by 0.9 eV. HSE06-D3(BJ) and rev-vdW-DF2 are less sure here.", "r²SCAN+rVV10": 4.96, "HSE06-D3(BJ)": 4.61, "rev-vdW-DF2": 4.53, "RPBE": 3.44, "ωB97M-V": 4.68}, {"member": "HCOO", "note": "[Ni with 2 HCOO] → [vacancy] + Ni(HCOO)₂. With 2 HCOO, a form with a ligand on a neighbouring atom may lie lower. In r²SCAN+rVV10 another spin of Ni(HCOO)₂ lies within 0.3 eV, which the other methods didn't calculate and may prefer. In r²SCAN+rVV10 the vacancy can heal by 0.9 eV. HSE06-D3(BJ) is less sure here.", "r²SCAN+rVV10": 5.87, "HSE06-D3(BJ)": 5.22, "rev-vdW-DF2": 4.58, "RPBE": 2.31, "ωB97M-V": 5.86}, {"member": "I", "note": "[Ni with 2 I] → [vacancy] + NiI₂. In r²SCAN+rVV10 the vacancy can heal by 0.9 eV. HSE06-D3(BJ) is less sure here.", "r²SCAN+rVV10": 4.29, "HSE06-D3(BJ)": 3.96, "rev-vdW-DF2": 3.24, "RPBE": 1.08, "ωB97M-V": 4.35}, {"member": "Me₂amd", "note": "[Ni with 2 Me₂amd] → [vacancy] + Ni(Me₂amd)₂. With 2 Me₂amd, a form with a ligand on a neighbouring atom may lie lower. The Ni ion's spin changes, on which methods differ much. In r²SCAN+rVV10 the vacancy can heal by 0.9 eV. HSE06-D3(BJ) and rev-vdW-DF2 are less sure here. Its own record lists a doubt.", "r²SCAN+rVV10": 4.49, "HSE06-D3(BJ)": 3.89, "rev-vdW-DF2": 2.91, "RPBE": -0.23, "ωB97M-V": 4.63}, {"member": "NMe₂", "note": "[Ni with 2 NMe₂] → [vacancy] + Ni(NMe₂)₂. With 2 NMe₂, the Ni atom has moved 3.2 Å from its site, and is already partly removed. The Ni ion's spin changes, on which methods differ much. In r²SCAN+rVV10 the vacancy can heal by 0.9 eV. HSE06-D3(BJ), RPBE and rev-vdW-DF2 are less sure here. Its own record lists a doubt.", "r²SCAN+rVV10": 3.3, "HSE06-D3(BJ)": 2.97, "rev-vdW-DF2": 2.06, "RPBE": 0.02}, {"member": "OCH₃", "note": "[Ni with 2 OCH₃] → [vacancy] + Ni(OCH₃)₂. In r²SCAN+rVV10 the vacancy can heal by 0.9 eV. HSE06-D3(BJ) is less sure here.", "r²SCAN+rVV10": 5.81, "HSE06-D3(BJ)": 5.28, "rev-vdW-DF2": 4.27, "RPBE": 2.23, "ωB97M-V": 5.97}, {"member": "acac", "note": "[Ni with 2 acac] → [vacancy] + Ni(acac)₂. With 2 acac, a form with a ligand on a neighbouring atom may lie lower. In r²SCAN+rVV10 another spin of Ni(acac)₂ lies within 0.3 eV, which the other methods didn't calculate and may prefer. The Ni ion's spin changes, on which methods differ much. In r²SCAN+rVV10 the vacancy can heal by 0.9 eV. HSE06-D3(BJ) and rev-vdW-DF2 are less sure here.", "r²SCAN+rVV10": 4.64, "HSE06-D3(BJ)": 4.16, "rev-vdW-DF2": 2.77, "RPBE": -0.43}, {"member": "hfac", "note": "[Ni with 2 hfac] → [vacancy] + Ni(hfac)₂. With 2 hfac, a form with a ligand on a neighbouring atom may lie lower. In r²SCAN+rVV10 another spin of Ni(hfac)₂ lies within 0.3 eV, which the other methods didn't calculate and may prefer. The Ni ion's spin changes, on which methods differ much. In r²SCAN+rVV10 the vacancy can heal by 0.9 eV. HSE06-D3(BJ) is less sure here. Its own record lists a doubt.", "r²SCAN+rVV10": 4.59, "HSE06-D3(BJ)": 3.74, "rev-vdW-DF2": 2.46, "RPBE": -1.04, "ωB97M-V": 4.77}], "agreement": {"margin": 0.03, "all methods but RPBE": {"on_each_member's_sign": {"agree": 11, "disagree": 0}, "on_each_pair's_order": {"agree": 39, "disagree": 15, "too_close_to_tell": 1}}, "all methods": {"on_each_member's_sign": {"agree": 6, "disagree": 3, "too_close_to_tell": 2}, "on_each_pair's_order": {"agree": 31, "disagree": 23, "too_close_to_tell": 1}}, "HSE06-D3(BJ) against r²SCAN+rVV10": {"on_each_member's_sign": {"agree": 11, "disagree": 0}, "on_each_pair's_order": {"agree": 48, "disagree": 5, "too_close_to_tell": 2}, "mean_difference": -0.566, "mean_absolute_difference_as_percent_of_the_mean_size": 12.8, "mean_absolute_difference_in_changes_between_members_as_percent_of_their_mean_size": 22.0}, "rev-vdW-DF2 against r²SCAN+rVV10": {"on_each_member's_sign": {"agree": 11, "disagree": 0}, "on_each_pair's_order": {"agree": 43, "disagree": 10, "too_close_to_tell": 2}, "mean_difference": -1.21, "mean_absolute_difference_as_percent_of_the_mean_size": 27.3, "mean_absolute_difference_in_changes_between_members_as_percent_of_their_mean_size": 58.5}, "ωB97M-V against r²SCAN+rVV10": {"on_each_member's_sign": {"agree": 8, "disagree": 0}, "on_each_pair's_order": {"agree": 24, "disagree": 3, "too_close_to_tell": 1}, "mean_difference": -0.0625, "mean_absolute_difference_as_percent_of_the_mean_size": 4.2, "mean_absolute_difference_in_changes_between_members_as_percent_of_their_mean_size": 35.4}, "RPBE against r²SCAN+rVV10": {"on_each_member's_sign": {"agree": 6, "disagree": 3, "too_close_to_tell": 2}, "on_each_pair's_order": {"agree": 35, "disagree": 17, "too_close_to_tell": 3}, "mean_difference": -3.52, "mean_absolute_difference_as_percent_of_the_mean_size": 79.7, "mean_absolute_difference_in_changes_between_members_as_percent_of_their_mean_size": 122.9}}}, {"quantity": "the energy of the whole removal from this site, in eV", "methods_and_checks": ["A model of a step in thermal atomic layer etching. Materials and reagents are varied systematically, so this pair needn't be a known or workable etch. Each value is the energy of its equation's right side less the left, so a large positive one is a very unfavourable step. What isn't in square brackets is a gas. Each gas is the one written molecule, though some would condense or form dimers, as those of Al and Ga do strongly. Plane-wave PAW DFT, with no zero-point terms. Learned potentials proposed the structures, r²SCAN+rVV10 converged them, and any other method is a single point on those. RPBE has no dispersion term, so can put a state that dispersion binds, as it does a large adsorbed molecule, far too high. This sort missed our check against the temperatures at which chlorosilanes and TiCl₄ begin to etch fluoride powders, which tests only an order. Over 17 cases, the energy of an atom's whole removal from one flat face in r²SCAN+rVV10 put 28 of 38 like pairs (74%) in the measured order, where the mark was 75% and chance gives 50%. Those cases rest on seven slabs, and no other ligand or sort of surface was tested. With two or more ligands on the atom, one search alone can miss a far lower form. "], "members": [{"member": "Br", "note": "[surface] + 2 HBr → [vacancy] + NiBr₂ + 2 HF. In r²SCAN+rVV10 the vacancy can heal by 0.9 eV. HSE06-D3(BJ) and rev-vdW-DF2 are less sure here.", "r²SCAN+rVV10": 4.04, "HSE06-D3(BJ)": 3.53, "rev-vdW-DF2": 2.52, "RPBE": 1.19, "ωB97M-V": 4.12}, {"member": "CH₃", "note": "[surface] + 2 CH₄ → [vacancy] + Ni(CH₃)₂ + 2 HF. In r²SCAN+rVV10 another spin of Ni(CH₃)₂ lies within 0.3 eV, which the other methods didn't calculate and may prefer. The Ni ion's spin changes, on which methods differ much. In r²SCAN+rVV10 the vacancy can heal by 0.9 eV. HSE06-D3(BJ) is less sure here. Its own record lists a doubt.", "r²SCAN+rVV10": 8.0, "HSE06-D3(BJ)": 7.69, "rev-vdW-DF2": 5.76, "RPBE": 4.64, "ωB97M-V": 8.21}, {"member": "Cl", "note": "[surface] + 2 HCl → [vacancy] + NiCl₂ + 2 HF. In r²SCAN+rVV10 the vacancy can heal by 0.9 eV. HSE06-D3(BJ) and rev-vdW-DF2 are less sure here.", "r²SCAN+rVV10": 4.35, "HSE06-D3(BJ)": 3.86, "rev-vdW-DF2": 2.84, "RPBE": 1.53, "ωB97M-V": 4.4}, {"member": "C₂H₅", "note": "[surface] + 2 C₂H₆ → [vacancy] + Ni(C₂H₅)₂ + 2 HF. The Ni ion's spin changes, on which methods differ much. In r²SCAN+rVV10 the vacancy can heal by 0.9 eV. HSE06-D3(BJ) and rev-vdW-DF2 are less sure here. Its own record lists a doubt.", "r²SCAN+rVV10": 7.33, "HSE06-D3(BJ)": 7.23, "rev-vdW-DF2": 5.22, "RPBE": 4.35, "ωB97M-V": 7.79}, {"member": "H", "note": "[surface] + 2 H₂ → [vacancy] + NiH₂ + 2 HF. In r²SCAN+rVV10 another spin of NiH₂ lies within 0.3 eV, which the other methods didn't calculate and may prefer. In r²SCAN+rVV10 the vacancy can heal by 0.9 eV. HSE06-D3(BJ) and rev-vdW-DF2 are less sure here.", "r²SCAN+rVV10": 7.45, "HSE06-D3(BJ)": 6.72, "rev-vdW-DF2": 5.88, "RPBE": 4.37, "ωB97M-V": 7.22}, {"member": "HCOO", "note": "[surface] + 2 HCOOH → [vacancy] + Ni(HCOO)₂ + 2 HF. In r²SCAN+rVV10 another spin of Ni(HCOO)₂ lies within 0.3 eV, which the other methods didn't calculate and may prefer. In r²SCAN+rVV10 the vacancy can heal by 0.9 eV. HSE06-D3(BJ) is less sure here.", "r²SCAN+rVV10": 4.7, "HSE06-D3(BJ)": 4.3, "rev-vdW-DF2": 3.52, "RPBE": 2.34, "ωB97M-V": 4.71}, {"member": "I", "note": "[surface] + 2 HI → [vacancy] + NiI₂ + 2 HF. In r²SCAN+rVV10 the vacancy can heal by 0.9 eV. HSE06-D3(BJ) is less sure here.", "r²SCAN+rVV10": 3.86, "HSE06-D3(BJ)": 3.37, "rev-vdW-DF2": 2.3, "RPBE": 0.97, "ωB97M-V": 4.03}, {"member": "Me₂amd", "note": "[surface] + 2 H(Me₂amd) → [vacancy] + Ni(Me₂amd)₂ + 2 HF. The Ni ion's spin changes, on which methods differ much. In r²SCAN+rVV10 the vacancy can heal by 0.9 eV. HSE06-D3(BJ) and rev-vdW-DF2 are less sure here. Its own record lists a doubt.", "r²SCAN+rVV10": 4.68, "HSE06-D3(BJ)": 4.42, "rev-vdW-DF2": 2.77, "RPBE": 2.05, "ωB97M-V": 4.92}, {"member": "NMe₂", "note": "[surface] + 2 HNMe₂ → [vacancy] + Ni(NMe₂)₂ + 2 HF. The Ni ion's spin changes, on which methods differ much. In r²SCAN+rVV10 the vacancy can heal by 0.9 eV. HSE06-D3(BJ), RPBE and rev-vdW-DF2 are less sure here. Its own record lists a doubt.", "r²SCAN+rVV10": 6.06, "HSE06-D3(BJ)": 5.88, "rev-vdW-DF2": 3.87, "RPBE": 2.92, "ωB97M-V": 6.54}, {"member": "OCH₃", "note": "[surface] + 2 CH₃OH → [vacancy] + Ni(OCH₃)₂ + 2 HF. In r²SCAN+rVV10 the vacancy can heal by 0.9 eV. HSE06-D3(BJ) is less sure here.", "r²SCAN+rVV10": 5.77, "HSE06-D3(BJ)": 5.41, "rev-vdW-DF2": 3.94, "RPBE": 2.8, "ωB97M-V": 5.98}, {"member": "acac", "note": "[surface] + 2 Hacac → [vacancy] + Ni(acac)₂ + 2 HF. In r²SCAN+rVV10 another spin of Ni(acac)₂ lies within 0.3 eV, which the other methods didn't calculate and may prefer. The Ni ion's spin changes, on which methods differ much. In r²SCAN+rVV10 the vacancy can heal by 0.9 eV. HSE06-D3(BJ) and rev-vdW-DF2 are less sure here.", "r²SCAN+rVV10": 3.64, "HSE06-D3(BJ)": 3.55, "rev-vdW-DF2": 1.97, "RPBE": 1.22, "ωB97M-V": 3.89}, {"member": "hfac", "note": "[surface] + 2 Hhfac → [vacancy] + Ni(hfac)₂ + 2 HF. In r²SCAN+rVV10 another spin of Ni(hfac)₂ lies within 0.3 eV, which the other methods didn't calculate and may prefer. The Ni ion's spin changes, on which methods differ much. In r²SCAN+rVV10 the vacancy can heal by 0.9 eV. HSE06-D3(BJ) is less sure here. Its own record lists a doubt.", "r²SCAN+rVV10": 3.43, "HSE06-D3(BJ)": 3.37, "rev-vdW-DF2": 1.77, "RPBE": 1.06, "ωB97M-V": 3.76}], "agreement": {"margin": 0.03, "all methods but RPBE": {"on_each_member's_sign": {"agree": 12, "disagree": 0}, "on_each_pair's_order": {"agree": 58, "disagree": 6, "too_close_to_tell": 2}}, "all methods": {"on_each_member's_sign": {"agree": 12, "disagree": 0}, "on_each_pair's_order": {"agree": 58, "disagree": 7, "too_close_to_tell": 1}}, "HSE06-D3(BJ) against r²SCAN+rVV10": {"on_each_member's_sign": {"agree": 12, "disagree": 0}, "on_each_pair's_order": {"agree": 61, "disagree": 2, "too_close_to_tell": 3}, "mean_difference": -0.332, "mean_absolute_difference_as_percent_of_the_mean_size": 6.3, "mean_absolute_difference_in_changes_between_members_as_percent_of_their_mean_size": 12.9}, "rev-vdW-DF2 against r²SCAN+rVV10": {"on_each_member's_sign": {"agree": 12, "disagree": 0}, "on_each_pair's_order": {"agree": 62, "disagree": 3, "too_close_to_tell": 1}, "mean_difference": -1.75, "mean_absolute_difference_as_percent_of_the_mean_size": 33.1, "mean_absolute_difference_in_changes_between_members_as_percent_of_their_mean_size": 19.8}, "ωB97M-V against r²SCAN+rVV10": {"on_each_member's_sign": {"agree": 12, "disagree": 0}, "on_each_pair's_order": {"agree": 64, "disagree": 1, "too_close_to_tell": 1}, "mean_difference": 0.188, "mean_absolute_difference_as_percent_of_the_mean_size": 4.3, "mean_absolute_difference_in_changes_between_members_as_percent_of_their_mean_size": 12.1}, "RPBE against r²SCAN+rVV10": {"on_each_member's_sign": {"agree": 12, "disagree": 0}, "on_each_pair's_order": {"agree": 61, "disagree": 2, "too_close_to_tell": 3}, "mean_difference": -2.82, "mean_absolute_difference_as_percent_of_the_mean_size": 53.5, "mean_absolute_difference_in_changes_between_members_as_percent_of_their_mean_size": 20.1}}}, {"quantity": "the energy of the whole removal from the bulk crystal, in eV", "methods_and_checks": ["A model of a step in thermal atomic layer etching. Materials and reagents are varied systematically, so this pair needn't be a known or workable etch. Each value is the energy of its equation's right side less the left, so a large positive one is a very unfavourable step. What isn't in square brackets is a gas. Each gas is the one written molecule, though some would condense or form dimers, as those of Al and Ga do strongly. Plane-wave PAW DFT, with no zero-point terms. Learned potentials proposed the structures, r²SCAN+rVV10 converged them, and any other method is a single point on those. RPBE has no dispersion term, so can put a state that dispersion binds, as it does a large adsorbed molecule, far too high. This sort missed our check against the temperatures at which chlorosilanes and TiCl₄ begin to etch fluoride powders, which tests only an order. Over 17 cases, the energy of an atom's whole removal from one flat face in r²SCAN+rVV10 put 28 of 38 like pairs (74%) in the measured order, where the mark was 75% and chance gives 50%. Those cases rest on seven slabs, and no other ligand or sort of surface was tested. With two or more ligands on the atom, one search alone can miss a far lower form. "], "members": [{"member": "Br", "note": "[Ni's share of the crystal] + 2 HBr → NiBr₂ + 2 HF.", "r²SCAN+rVV10": 2.08, "HSE06-D3(BJ)": 1.72, "rev-vdW-DF2": 1.0, "RPBE": 0.1, "ωB97M-V": 2.12}, {"member": "CH₃", "note": "[Ni's share of the crystal] + 2 CH₄ → Ni(CH₃)₂ + 2 HF. In r²SCAN+rVV10 another spin of Ni(CH₃)₂ lies within 0.3 eV, which the other methods didn't calculate and may prefer. The Ni ion's spin changes, on which methods differ much. Its own record lists a doubt.", "r²SCAN+rVV10": 6.04, "HSE06-D3(BJ)": 5.87, "rev-vdW-DF2": 4.24, "RPBE": 3.54, "ωB97M-V": 6.21}, {"member": "Cl", "note": "[Ni's share of the crystal] + 2 HCl → NiCl₂ + 2 HF.", "r²SCAN+rVV10": 2.39, "HSE06-D3(BJ)": 2.04, "rev-vdW-DF2": 1.32, "RPBE": 0.44, "ωB97M-V": 2.41}, {"member": "C₂H₅", "note": "[Ni's share of the crystal] + 2 C₂H₆ → Ni(C₂H₅)₂ + 2 HF. The Ni ion's spin changes, on which methods differ much. Its own record lists a doubt.", "r²SCAN+rVV10": 5.37, "HSE06-D3(BJ)": 5.42, "rev-vdW-DF2": 3.7, "RPBE": 3.26, "ωB97M-V": 5.79}, {"member": "H", "note": "[Ni's share of the crystal] + 2 H₂ → NiH₂ + 2 HF. In r²SCAN+rVV10 another spin of NiH₂ lies within 0.3 eV, which the other methods didn't calculate and may prefer.", "r²SCAN+rVV10": 5.49, "HSE06-D3(BJ)": 4.9, "rev-vdW-DF2": 4.36, "RPBE": 3.28, "ωB97M-V": 5.23}, {"member": "HCOO", "note": "[Ni's share of the crystal] + 2 HCOOH → Ni(HCOO)₂ + 2 HF. In r²SCAN+rVV10 another spin of Ni(HCOO)₂ lies within 0.3 eV, which the other methods didn't calculate and may prefer.", "r²SCAN+rVV10": 2.73, "HSE06-D3(BJ)": 2.48, "rev-vdW-DF2": 2.0, "RPBE": 1.25, "ωB97M-V": 2.72}, {"member": "I", "note": "[Ni's share of the crystal] + 2 HI → NiI₂ + 2 HF.", "r²SCAN+rVV10": 1.89, "HSE06-D3(BJ)": 1.55, "rev-vdW-DF2": 0.78, "RPBE": -0.12, "ωB97M-V": 2.04}, {"member": "Me₂amd", "note": "[Ni's share of the crystal] + 2 H(Me₂amd) → Ni(Me₂amd)₂ + 2 HF. The Ni ion's spin changes, on which methods differ much. Its own record lists a doubt.", "r²SCAN+rVV10": 2.71, "HSE06-D3(BJ)": 2.61, "rev-vdW-DF2": 1.25, "RPBE": 0.96, "ωB97M-V": 2.93}, {"member": "NMe₂", "note": "[Ni's share of the crystal] + 2 HNMe₂ → Ni(NMe₂)₂ + 2 HF. The Ni ion's spin changes, on which methods differ much. Its own record lists a doubt.", "r²SCAN+rVV10": 4.1, "HSE06-D3(BJ)": 4.06, "rev-vdW-DF2": 2.35, "RPBE": 1.83, "ωB97M-V": 4.55}, {"member": "OCH₃", "note": "[Ni's share of the crystal] + 2 CH₃OH → Ni(OCH₃)₂ + 2 HF.", "r²SCAN+rVV10": 3.8, "HSE06-D3(BJ)": 3.6, "rev-vdW-DF2": 2.42, "RPBE": 1.71, "ωB97M-V": 3.99}, {"member": "acac", "note": "[Ni's share of the crystal] + 2 Hacac → Ni(acac)₂ + 2 HF. In r²SCAN+rVV10 another spin of Ni(acac)₂ lies within 0.3 eV, which the other methods didn't calculate and may prefer. The Ni ion's spin changes, on which methods differ much.", "r²SCAN+rVV10": 1.68, "HSE06-D3(BJ)": 1.74, "rev-vdW-DF2": 0.44, "RPBE": 0.13, "ωB97M-V": 1.9}, {"member": "hfac", "note": "[Ni's share of the crystal] + 2 Hhfac → Ni(hfac)₂ + 2 HF. In r²SCAN+rVV10 another spin of Ni(hfac)₂ lies within 0.3 eV, which the other methods didn't calculate and may prefer. The Ni ion's spin changes, on which methods differ much. Its own record lists a doubt.", "r²SCAN+rVV10": 1.47, "HSE06-D3(BJ)": 1.55, "rev-vdW-DF2": 0.25, "RPBE": -0.03, "ωB97M-V": 1.77}], "agreement": {"margin": 0.03, "all methods but RPBE": {"on_each_member's_sign": {"agree": 12, "disagree": 0}, "on_each_pair's_order": {"agree": 58, "disagree": 6, "too_close_to_tell": 2}}, "all methods": {"on_each_member's_sign": {"agree": 10, "disagree": 1, "too_close_to_tell": 1}, "on_each_pair's_order": {"agree": 58, "disagree": 7, "too_close_to_tell": 1}}, "HSE06-D3(BJ) against r²SCAN+rVV10": {"on_each_member's_sign": {"agree": 12, "disagree": 0}, "on_each_pair's_order": {"agree": 61, "disagree": 2, "too_close_to_tell": 3}, "mean_difference": -0.184, "mean_absolute_difference_as_percent_of_the_mean_size": 6.5, "mean_absolute_difference_in_changes_between_members_as_percent_of_their_mean_size": 12.9}, "rev-vdW-DF2 against r²SCAN+rVV10": {"on_each_member's_sign": {"agree": 12, "disagree": 0}, "on_each_pair's_order": {"agree": 62, "disagree": 3, "too_close_to_tell": 1}, "mean_difference": -1.3, "mean_absolute_difference_as_percent_of_the_mean_size": 39.3, "mean_absolute_difference_in_changes_between_members_as_percent_of_their_mean_size": 19.9}, "ωB97M-V against r²SCAN+rVV10": {"on_each_member's_sign": {"agree": 12, "disagree": 0}, "on_each_pair's_order": {"agree": 64, "disagree": 1, "too_close_to_tell": 1}, "mean_difference": 0.159, "mean_absolute_difference_as_percent_of_the_mean_size": 6.2, "mean_absolute_difference_in_changes_between_members_as_percent_of_their_mean_size": 12.0}, "RPBE against r²SCAN+rVV10": {"on_each_member's_sign": {"agree": 10, "disagree": 1, "too_close_to_tell": 1}, "on_each_pair's_order": {"agree": 61, "disagree": 2, "too_close_to_tell": 3}, "mean_difference": -1.95, "mean_absolute_difference_as_percent_of_the_mean_size": 58.9, "mean_absolute_difference_in_changes_between_members_as_percent_of_their_mean_size": 20.3}}}]}